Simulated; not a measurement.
{"formula": "C12H16Cl2N2O", "space_group": "P-1", "property": "effective masses", "method": {"name": "r²SCAN+rVV10 without spin–orbit coupling or phonons, as the bare bands' conductivity masses, averaged over each edge's carriers at 300 K", "program": "The DFT code and BoltzTraP2 26.3.1"}, "notes": ["A carrier's mass is the harmonic mean over directions.", "The distance to the next band is the least at one k-point, among the states within 0.1 eV of the edge.", "A density-of-states mass gives the effective density of states at 300 K, and can lie under the conductivity mass where a band isn't parabolic.", "Values are capped at 50 mₑ. A heavier mass is only rough, and the interpolation's noise can make it far too light.", "Coordinates of k are in the reciprocal axes of the conventional cell.", "The remaining notes are on the crystal's structure and ground state.", "In a crystal of molecules, the gap in r²SCAN+rVV10 was typically 35 to 45% narrower than by G₀W₀ in our tests."], "structure": {"cell": {"a": 7.243, "b": 7.846, "c": 12.697, "alpha": 78.85, "beta": 73.88, "gamma": 68.7}, "sites": [["C", "2i", 0.0713, 0.2639, 0.4967], ["C", "2i", 0.1017, 0.2526, 0.6799], ["C", "2i", 0.1044, 0.7834, 0.462], ["C", "2i", 0.1449, 0.8262, 0.1652], ["C", "2i", 0.1682, 0.9968, 0.1261], ["C", "2i", 0.1742, 0.8127, 0.35], ["C", "2i", 0.1786, 0.2811, 0.5677], ["C", "2i", 0.1881, 0.4993, 0.1356], ["C", "2i", 0.1991, 0.688, 0.0967], ["C", "2i", 0.2492, 0.0296, 0.0153], ["C", "2i", 0.2791, 0.7322, 0.9863], ["C", "2i", 0.3743, 0.3206, 0.5271], ["H", "2i", 0.0304, 0.5005, 0.1603], ["H", "2i", 0.1281, 0.2839, 0.4083], ["H", "2i", 0.1198, 0.1014, 0.1818], ["H", "2i", 0.1763, 0.2631, 0.7405], ["H", "2i", 0.1853, 0.7956, 0.5186], ["H", "2i", 0.2285, 0.6394, 0.7356], ["H", "2i", 0.2603, 0.4389, 0.2053], ["H", "2i", 0.2668, 0.4123, 0.0686], ["H", "2i", 0.2815, 0.815, 0.695], ["H", "2i", 0.2742, 0.1575, 0.975], ["H", "2i", 0.3097, 0.8498, 0.3109], ["H", "2i", 0.3281, 0.6346, 0.9255], ["H", "2i", 0.3721, 0.9175, 0.8649], ["H", "2i", 0.3835, 0.3969, 0.4455], ["H", "2i", 0.3952, 0.395, 0.5848], ["H", "2i", 0.4988, 0.1895, 0.5202], ["O", "2i", 0.1768, 0.7622, 0.6978], ["N", "2i", 0.0706, 0.7921, 0.2819], ["N", "2i", 0.302, 0.8966, 0.9499], ["Cl", "2i", 0.362, 0.3822, 0.8301], ["Cl", "2i", 0.4831, 0.0895, 0.2871]], "relaxed_in": "r²SCAN+rVV10", "starting_structure": "a measured one from the Crystallography Open Database"}, "values": {"electron_mass_mₑ": 6.7, "electron_masses_by_direction_mₑ": {"at 13° from [1−10]": 4.4, "at 9° from c": 5.8, "at 23° from [110]": 20}, "electron_density_of_states_mass_mₑ": 5.8, "effective_density_of_conduction_states_at_300_K_per_cm3": 3.5e+20, "conduction_bottom_at": "zone-boundary point k = (0.5, 0.5, 0.5)", "distance_to_the_next_conduction_band_eV": 0.16, "hole_mass_mₑ": 19, "hole_masses_by_direction_mₑ": {"at 18° from [1−10]": 12, "at 12° from [110]": 19, "at 7° from the normal to the ab plane": "over 50"}, "hole_density_of_states_mass_mₑ": 9.7, "effective_density_of_valence_states_at_300_K_per_cm3": 7.5e+20, "valence_top_at": "zone-boundary point k = (0.5, 0.5, 0.5)", "distance_to_the_next_valence_band_eV": 0.0}, "ground_state": {"method": "r²SCAN+rVV10", "program": "dft", "energy_above_hull_meV_per_atom": 188, "magnetic_order": "none"}, "notes_on_the_results": {"notes": ["Holes, whose edge lies at the zone-boundary point k = (0.5, 0.5, 0.5): 11.6 mₑ at 18° from [1−10], 18.7 at 12° from [110] and 60 at 7° from the normal to the ab plane, with a harmonic mean of 19.2. Their density-of-states mass, with all bands and valleys, is 9.66 mₑ. At the edge's own wavevector, the next band lies 0.05 eV lower. Among the states within 0.1 eV of the edge, that vertical distance falls to zero."], "on_the_method": {"known_error": "We have no test on crystals of molecules or on bands as narrow as its electrons' and holes', whose masses depend strongly on the functional, and whose real carriers often hop as small polarons."}}, "run_times": {"this_property": ["r²SCAN+rVV10 single point with band energies, 4 runs (66 atoms, 18 k-points): from 32 s (bands at 46 k-points) to 78 s (bands at 280 k-points) on 16 vCPUs (Intel Xeon), summing to 4.1 min.", "BoltzTraP2, band interpolation and Boltzmann transport (66 atoms, 12 bands, 298 irreducible k-points): 3 s on 4 vCPUs (AMD EPYC).", "Together these used 66 vCPU-minutes."]}}